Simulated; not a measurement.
{"property": "hyperfine couplings of a paramagnetic defect, as ESR and ENDOR would see them", "host": "zinc-blende GaAs", "formula": "GaAs", "defect": "O on a site of As next to an interstitial H", "symbol": "O_As–H_i", "charge": 1, "spin_S": "1/2", "method": "Every coupling is calculated by DFT, and not measured, in the plane-wave PAW program VASP 6.6.1 (a patched build), with the tensors as in Szász, Hornos, Marsman and Gali (Phys. Rev. B 88, 075202). Each is under its method's name: the screened hybrid HSE06; DD-PBE0, an unscreened hybrid with a share of 1/ε∞ = 0.086 of exact exchange (with ε∞ from r²SCAN in our DFT code); the meta-GGA r²SCAN; or the GGA PBEsol. With less exact exchange a trapped carrier tends to spread further. The cell has 216 sites, on r²SCAN's lattice from our DFT code, with one mean-value k-point, a cutoff of 400 eV and the PAW files As_GW, Ga_GW, H and O. The starting structure and the spin came from an earlier search over sites, shapes and spins, in r²SCAN and HSE06 in our DFT code. HSE06 relaxed it at that spin, aiming at forces under 0.05 eV/Å. Each method was then made self-consistent at that one structure and spin, from HSE06's orbitals. To show the one k-point's error, which is probably smaller in the hybrids, PBEsol was also run on a 2×2×2 Monkhorst–Pack mesh. The contact term includes VASP's perturbative term for the core's polarisation at O, which VASP finds with a GGA's potential in every method. It leaves out the frozen core's polarisation at As and Ga. No quadrupole coupling is given for Ga, as the field gradient there depends too much on the PAW file or on spin–orbit coupling. The calculation is scalar-relativistic, with no spin–orbit coupling, and so has no g shift and no orbital term. It has no vibrations either. Nuclear spins, moments and abundances are from EasySpin's table, after Stone (IAEA INDC(NDS)-0658 and 0650).", "lab_check": "For nuclei other than transition-metal guests' own, the method passed its check against 73 measured couplings of 45 centres: HSE06's median error in a coupling's size was 7%, with 65 within 30%. DD-PBE0's was 7%, r²SCAN's 10% and PBEsol's 19%. HSE06's median error in 16 measured quadrupole couplings' sizes was 8%, and 58 of 71 centres had the point group of their source's model. Signs weren't checked, and many of the measured values were read from abstracts or from others' tables. Another 8 measured centres have no finished calculation.", "known_error": "In tests in HSE06 on a few centres, the largest coupling of the atom with the most spin changed by up to 7% in a cell twice as large (5 centres, in SiC, AlN, Si₃N₄ and HfO₂), by up to 3% with a higher cutoff and finer grids (9 centres), and by under 1% when relaxed further (10). In the first two of those tests, weaker couplings changed by up to 11% and 6%. All of those were at the Γ point. For five more centres in smaller cells of InGaZnO₄, In₂O₃ and ZnO, three of them at a mean-value point, the higher cutoff and finer grids changed none by over 4%. In narrower gaps the spin reaches further, and the errors are larger: for Se⁺ in Si, in PBEsol, 512 sites on a mesh changed the nearest Si's coupling by about 20%, and a weaker one by over a factor of two. Each PAW file was tested on a few small radicals or free ions, against all-electron X2C in PySCF in the same functional, with the coupling's operator by our own code. Each isotope below has VASP's error in a for the worst test with s-like spin, and for the worst with pure p or d spin, whose a comes from polarisation alone, where there was such a test. Those errors are percentages of the all-electron HSE06 value, and a positive one lies on the side away from zero. With p or d spin, much of r²SCAN's and PBEsol's difference from HSE06 in a is this error in the core's treatment, so b and the atoms' spins compare the functionals more fairly. The field gradients weren't tested in that way. Quadrupole couplings of B, Zn, Ga, Ge and In may be somewhat off. Searching 61 defects again, with three times the random moves, found a lower state at 7 of their 183 stable charges (4%).", "definitions": "Couplings are for H = S·A·I, with the state's whole spin S, and include the sign of the isotope's magnetic moment. The isotropic part a is the contact term. The axial part b is half of the dipolar principal value of largest size, so an axial tensor has a + 2b along its axis and a − b across it. At g = 2, 28.0 MHz splits a line by 1 mT. Vzz is the electric field gradient's principal value of largest size, and η is |Vxx − Vyy|/|Vzz|. In the methods other than HSE06, b and Vzz are from the principal values whose axes lie nearest to HSE06's. An atom's spin is the net spin, in electrons, of all the space that is nearer to it than to any other atom, so a vacancy's is shared among its neighbours. The parts by angular momentum are those within its PAW sphere, which misses much of a diffuse orbital and can take in some of a neighbour's. Places are in Å from the defect's middle. They and the axes are in the Cartesian frame of the primitive cell below. A small v is a vacancy.", "notes": ["In the search this charge was never the lowest, at any Fermi level in the gap, so it would be seen only out of equilibrium, as after light or irradiation."], "structure_in_HSE06": {"in_words": "One H lies between the sites, with 1 O at 0.99 Å and 3 Ga at 2.26 to 2.48 Å. One O lies 0.79 Å from a 4-fold site of As, with 1 H at 0.99 Å and 2 Ga at 2.02 to 2.03 Å. Those two atoms are 0.99 Å apart.", "atoms_as_element_x_y_z_spin": ["H -0.40 0.21 0.21 0.23", "O 0.40 -0.21 -0.21 0.06", "Ga 1.18 -1.42 1.21 0.01", "Ga 1.18 1.22 -1.42 0.01", "Ga -1.90 1.41 1.40 0.30", "Ga -2.02 -1.72 -1.73 0.03"]}, "spin_on_all_atoms_by_element": {"HSE06": {"As": 0.25, "Ga": 0.46, "H": 0.23, "O": 0.06}, "DD-PBE0": {"As": 0.27, "Ga": 0.46, "H": 0.22, "O": 0.06}, "r²SCAN": {"As": 0.26, "Ga": 0.46, "H": 0.22, "O": 0.06}, "PBEsol": {"As": 0.29, "Ga": 0.46, "H": 0.2, "O": 0.05}, "PBEsol on the mesh": {"As": 0.29, "Ga": 0.46, "H": 0.2, "O": 0.05}}, "isotopes": {"¹⁷O": {"I": "5/2", "γ/2π_MHz/T": -5.774, "Q_barn": -0.0256, "natural_abundance_percent": 0.038, "tests_on_radicals": {"with s-like spin": {"all_electron_a_in_HSE06_MHz": -275, "VASP's_error_percent": {"HSE06": 3, "r²SCAN": 15, "PBEsol": 6}}, "with pure p spin": {"all_electron_a_in_HSE06_MHz": -58.8, "VASP's_error_percent": {"HSE06": 5, "r²SCAN": 69, "PBEsol": 19}}, "VASP's_error_in_b_in_HSE06_percent": 2}}, "¹H": {"I": "1/2", "γ/2π_MHz/T": 42.577, "natural_abundance_percent": 99.9885, "tests_on_radicals": {"with s-like spin": {"all_electron_a_in_HSE06_MHz": 1440, "VASP's_error_percent": {"HSE06": 0, "r²SCAN": 1, "PBEsol": 0}}}}, "⁶⁹Ga": {"I": "3/2", "γ/2π_MHz/T": 10.248, "Q_barn": 0.171, "natural_abundance_percent": 60.108, "tests_on_radicals": {"with s-like spin": {"all_electron_a_in_HSE06_MHz": 1783, "VASP's_error_percent": {"HSE06": 1, "r²SCAN": -4, "PBEsol": 1}}, "with pure p spin": {"all_electron_a_in_HSE06_MHz": -310, "VASP's_error_percent": {"HSE06": 6, "r²SCAN": 39, "PBEsol": 2}}, "VASP's_error_in_b_in_HSE06_percent": 3}}, "⁷⁵As": {"I": "3/2", "γ/2π_MHz/T": 7.315, "Q_barn": 0.314, "natural_abundance_percent": 100.0, "tests_on_radicals": {"with s-like spin": {"all_electron_a_in_HSE06_MHz": 1127, "VASP's_error_percent": {"HSE06": 2, "r²SCAN": -3, "PBEsol": 3}}, "with pure p spin": {"all_electron_a_in_HSE06_MHz": -25.0, "VASP's_error_percent": {"HSE06": 43, "r²SCAN": 218, "PBEsol": -30}}, "VASP's_error_in_b_in_HSE06_percent": 1}}}, "about_the_shells": "No symmetry was imposed on the runs. The approximate point group has those of the crystal's operations that keep the nearby atoms within 0.07 Å (0.2 Å in a flexible network, if its bonds match), and the main spins and their couplings within 15%, in HSE06 or on a mesh if one was run. Spins and tensors are averaged over it, since the supercell and its k-point often have less symmetry than the defect. Where they split like nuclei by more than that, the group found is too low. A shell is the nuclei of one element that lie about as far from the defect's middle and whose principal values match within about 5% of the largest, by symmetry or by chance. Its values are their mean, and its place, neighbours and axis are those of one of them. Only the defect's own atoms, those with the most spin and the most strongly coupled are given, and none that lies nearly as close to the defect's image in the next cell. The values are for one frozen structure, whose spin can be gathered on fewer atoms than ESR finds. A real centre that hops or tunnels between like distortions shows their average, and one on another of the host's sites may differ.", "approximate_point_group": "Cs", "shells": [{"nucleus": "¹⁷O", "count": 1, "role": "the defect's own", "place_Å": "0.40 -0.21 -0.21", "from_the_nearest_atom_with_the_most_spin_Å": 3.24, "neighbours": "1 H at 0.99 Å and 2 Ga at 2.02 to 2.03 Å", "spin_on_each_atom": {"HSE06": 0.059, "DD-PBE0": 0.056, "r²SCAN": 0.064, "PBEsol": 0.053, "PBEsol on the mesh": 0.052}, "spin_in_its_sphere_in_HSE06": {"s": 0.01, "p": 0.043}, "isotropic_a_MHz": {"HSE06": -91.9, "DD-PBE0": -93.4, "r²SCAN": -93.2, "PBEsol": -96.0, "PBEsol on the mesh": -96.3}, "core's_part_of_a_in_HSE06_MHz": 6.04, "axial_b_MHz": {"HSE06": -9.48, "DD-PBE0": -8.67, "r²SCAN": -9.99, "PBEsol": -7.6, "PBEsol on the mesh": -7.74}, "principal_values_in_HSE06_MHz": [-111, -82.5, -82.4], "axis_of_b_in_HSE06": "0.78 -0.44 -0.44", "quadrupole_coupling_eQVzz/h_MHz": {"HSE06": 7.02, "DD-PBE0": 6.88, "r²SCAN": 6.85, "PBEsol": 6.63, "PBEsol on the mesh": 6.57}, "η_in_HSE06": 0.36}, {"nucleus": "¹H", "count": 1, "role": "the defect's own", "place_Å": "-0.40 0.21 0.21", "from_the_nearest_atom_with_the_most_spin_Å": 2.26, "neighbours": "1 O at 0.99 Å", "spin_on_each_atom": {"HSE06": 0.23, "DD-PBE0": 0.216, "r²SCAN": 0.22, "PBEsol": 0.202, "PBEsol on the mesh": 0.203}, "spin_in_its_sphere_in_HSE06": {"s": -0.002, "p": 0.013}, "isotropic_a_MHz": {"HSE06": -14.7, "DD-PBE0": -6.07, "r²SCAN": -12.7, "PBEsol": -1.14, "PBEsol on the mesh": -1.26}, "axial_b_MHz": {"HSE06": 20.1, "DD-PBE0": 18.1, "r²SCAN": 21.3, "PBEsol": 16.0, "PBEsol on the mesh": 16.2}, "principal_values_in_HSE06_MHz": [-35.0, -34.6, 25.5], "axis_of_b_in_HSE06": "0.78 -0.44 -0.44"}, {"nucleus": "⁶⁹Ga", "count": 1, "role": "the one with the most spin in HSE06", "place_Å": "-1.90 1.41 1.40", "neighbours": "1 H at 2.26 Å and 3 As at 2.43 to 2.45 Å", "spin_on_each_atom": {"HSE06": 0.304, "DD-PBE0": 0.276, "r²SCAN": 0.29, "PBEsol": 0.249, "PBEsol on the mesh": 0.252}, "spin_in_its_sphere_in_HSE06": {"s": 0.063, "p": 0.235, "d": 0.005}, "isotropic_a_MHz": {"HSE06": 916, "DD-PBE0": 774, "r²SCAN": 846, "PBEsol": 656, "PBEsol on the mesh": 664}, "axial_b_MHz": {"HSE06": 96.7, "DD-PBE0": 88.6, "r²SCAN": 96.7, "PBEsol": 79.5, "PBEsol on the mesh": 80.3}, "principal_values_in_HSE06_MHz": [1109, 819, 819], "axis_of_b_in_HSE06": "0.58 -0.57 -0.57"}, {"nucleus": "⁶⁹Ga", "count": 1, "place_Å": "-1.80 4.20 4.19", "from_the_nearest_atom_with_the_most_spin_Å": 3.95, "neighbours": "4 As at 2.45 to 2.46 Å", "spin_on_each_atom": {"HSE06": 0.022, "DD-PBE0": 0.022, "r²SCAN": 0.022, "PBEsol": 0.022, "PBEsol on the mesh": 0.021}, "spin_in_its_sphere_in_HSE06": {"s": 0.006, "p": 0.011, "d": 0.003}, "isotropic_a_MHz": {"HSE06": 88.6, "DD-PBE0": 87.5, "r²SCAN": 89.0, "PBEsol": 85.2, "PBEsol on the mesh": 76.8}, "axial_b_MHz": {"HSE06": 5.59, "DD-PBE0": 5.4, "r²SCAN": 6.02, "PBEsol": 5.04, "PBEsol on the mesh": 5.12}, "principal_values_in_HSE06_MHz": [99.7, 83.8, 82.2], "axis_of_b_in_HSE06": "0.74 -0.48 -0.48"}, {"nucleus": "⁶⁹Ga", "count": 2, "place_Å": "-4.65 4.21 1.36", "from_the_nearest_atom_with_the_most_spin_Å": 3.93, "neighbours": "4 As at 2.45 Å", "spin_on_each_atom": {"HSE06": 0.022, "DD-PBE0": 0.022, "r²SCAN": 0.022, "PBEsol": 0.021, "PBEsol on the mesh": 0.021}, "spin_in_its_sphere_in_HSE06": {"s": 0.005, "p": 0.011, "d": 0.003}, "isotropic_a_MHz": {"HSE06": 78.2, "DD-PBE0": 74.3, "r²SCAN": 77.4, "PBEsol": 68.8, "PBEsol on the mesh": 73.8}, "axial_b_MHz": {"HSE06": 5.67, "DD-PBE0": 5.45, "r²SCAN": 6.07, "PBEsol": 5.07, "PBEsol on the mesh": 5.05}, "principal_values_in_HSE06_MHz": [89.6, 73.3, 71.8], "axis_of_b_in_HSE06": "-0.50 0.48 0.72"}, {"nucleus": "⁷⁵As", "count": 2, "place_Å": "-3.25 -0.06 2.79", "from_the_nearest_atom_with_the_most_spin_Å": 2.43, "neighbours": "4 Ga at 2.43 to 2.45 Å", "spin_on_each_atom": {"HSE06": 0.052, "DD-PBE0": 0.051, "r²SCAN": 0.051, "PBEsol": 0.049, "PBEsol on the mesh": 0.049}, "spin_in_its_sphere_in_HSE06": {"s": 0.002, "p": 0.021, "d": 0.002}, "isotropic_a_MHz": {"HSE06": 44.1, "DD-PBE0": 33.5, "r²SCAN": 50.2, "PBEsol": 26.4, "PBEsol on the mesh": 27.6}, "axial_b_MHz": {"HSE06": 16.7, "DD-PBE0": 16.6, "r²SCAN": 17.3, "PBEsol": 15.7, "PBEsol on the mesh": 15.6}, "principal_values_in_HSE06_MHz": [77.6, 29.5, 25.4], "axis_of_b_in_HSE06": "-0.65 -0.35 0.67", "quadrupole_coupling_eQVzz/h_MHz": {"HSE06": 10.4, "DD-PBE0": 12.7, "r²SCAN": 11.1, "PBEsol": 15.0, "PBEsol on the mesh": 14.4}, "η_in_HSE06": 0.5}, {"nucleus": "⁷⁵As", "count": 1, "place_Å": "-0.39 2.77 2.77", "from_the_nearest_atom_with_the_most_spin_Å": 2.45, "neighbours": "4 Ga at 2.45 to 2.46 Å", "spin_on_each_atom": {"HSE06": 0.045, "DD-PBE0": 0.044, "r²SCAN": 0.044, "PBEsol": 0.042, "PBEsol on the mesh": 0.044}, "spin_in_its_sphere_in_HSE06": {"s": 0.002, "p": 0.018, "d": 0.002}, "isotropic_a_MHz": {"HSE06": 49.2, "DD-PBE0": 39.6, "r²SCAN": 55.5, "PBEsol": 33.0, "PBEsol on the mesh": 28.6}, "axial_b_MHz": {"HSE06": 14.1, "DD-PBE0": 13.8, "r²SCAN": 14.3, "PBEsol": 12.8, "PBEsol on the mesh": 13.9}, "principal_values_in_HSE06_MHz": [77.3, 37.1, 33.2], "axis_of_b_in_HSE06": "0.35 0.66 0.66", "quadrupole_coupling_eQVzz/h_MHz": {"HSE06": 11.8, "DD-PBE0": 14.0, "r²SCAN": 12.5, "PBEsol": 16.3, "PBEsol on the mesh": 16.9}, "η_in_HSE06": 0.35}, {"nucleus": "⁷⁵As", "count": 2, "place_Å": "-6.05 -0.07 5.61", "from_the_nearest_atom_with_the_most_spin_Å": 6.09, "neighbours": "4 Ga at 2.45 Å", "spin_on_each_atom": {"HSE06": 0.017, "DD-PBE0": 0.018, "r²SCAN": 0.018, "PBEsol": 0.018, "PBEsol on the mesh": 0.018}, "spin_in_its_sphere_in_HSE06": {"s": 0.002, "p": 0.009}, "isotropic_a_MHz": {"HSE06": 34.1, "DD-PBE0": 33.3, "r²SCAN": 36.2, "PBEsol": 33.8, "PBEsol on the mesh": 36.3}, "axial_b_MHz": {"HSE06": 5.97, "DD-PBE0": 6.28, "r²SCAN": 6.54, "PBEsol": 6.33, "PBEsol on the mesh": 6.22}, "principal_values_in_HSE06_MHz": [46.0, 28.5, 27.7], "axis_of_b_in_HSE06": "-0.60 -0.48 0.64", "quadrupole_coupling_eQVzz/h_MHz": {"PBEsol": -4.92, "PBEsol on the mesh": -0.86}, "η_in_HSE06": 0.94}], "agreement_between_methods": {"about": "Each is against HSE06. The overlap is 1 − Σ|s − s′|/Σ(|s| + |s′|) over all atoms, and is 1 where their spins are the same. The counts and the mean are over the shells above that have a principal value of 5 MHz or more in HSE06, and the mean is of the changes' sizes, in the principal value whose axis lies nearest to that of HSE06's largest.", "DD-PBE0": {"overlap_of_the_atoms'_spins": 0.95, "shells_with_the_same_sign_of_a": "8 of 8", "same_strongest_shell": true, "mean_change_in_the_largest_principal_value_percent": 10}, "r²SCAN": {"overlap_of_the_atoms'_spins": 0.97, "shells_with_the_same_sign_of_a": "8 of 8", "same_strongest_shell": true, "mean_change_in_the_largest_principal_value_percent": 5}, "PBEsol": {"overlap_of_the_atoms'_spins": 0.9, "shells_with_the_same_sign_of_a": "8 of 8", "same_strongest_shell": true, "mean_change_in_the_largest_principal_value_percent": 18}}, "host_crystal": {"space_group": "F-43m", "primitive_cell_Å": ["2.8340 -2.8341 0.0000", "-2.8340 0.0000 -2.8340", "2.8340 2.8341 0.0000"], "supercell_matrix": [[3, 6, 3], [3, 0, 3], [3, 0, -3]], "nearest_image_Å": 17}, "run_times": ["a rough start in PBEsol or PBEsol+U, an HSE06 relaxation, and the couplings in HSE06 and then in the three other methods, and in PBEsol on a mesh, in VASP (217 atoms): 11,452 s on 32 vCPUs (Intel Xeon)."]}